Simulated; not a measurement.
{"formula": "CaZn13", "space_group": "Fm-3c", "property": "electric field gradients and quadrupole couplings", "method": {"name": "r²SCAN", "program": "dft", "known_error": "In our tests on 74 crystals, 83 quadrupole couplings of various elements lay typically 10% from the measured ones, and within 25% four times in five, though small ones can be far off."}, "notes": ["The gradients are for atoms at rest. Vzz is the tensor's principal value of largest size. A coupling is the size of eQVzz/h, for the isotope's tabulated quadrupole moment Q (Stone, IAEA, INDC(NDS)-0833, 2021). A site's number counts its element's sites in the structure's order."], "values": {"sites": {"Ca": {"Vzz_1e21_V_per_m2": 0.0}, "Zn1": {"Vzz_1e21_V_per_m2": 0.0}, "Zn2": {"Vzz_1e21_V_per_m2": -2.11, "asymmetry": 0.31, "Vzz_axis": "at 30° to its shortest bond (to Zn)", "isotope": "67Zn", "quadrupole_coupling_size_MHz": 6.23, "highest_NQR_line_MHz": 1.83}}}, "structure": {"cell": {"a": 12.027}, "sites": [["Ca", "8a", 0.25, 0.25, 0.25], ["Zn", "8b", 0, 0, 0], ["Zn", "96i", 0, 0.1201, 0.1796]], "relaxed_in": "r²SCAN", "starting_structure": "a calculated one from the Materials Project"}, "ground_state": {"method": "r²SCAN", "program": "dft", "energy_above_hull_meV_per_atom": 4, "magnetic_order": "none"}, "run_times": {"this_property": ["r²SCAN single point with electric field gradients (28 atoms, 6×6×6 k-mesh): 13 s on 16 vCPUs (AMD EPYC).", "r²SCAN single point with electric field gradients (28 atoms, 5×5×5 k-mesh): 18 s on 4 vCPUs (AMD EPYC).", "Together these used 4.7 vCPU-minutes."]}}